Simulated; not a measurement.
{"formula": "Ba2GaTiSe5", "space_group": "Cmc2_1", "property": "refractive index and optical absorption", "method": {"name": "r²SCAN+rVV10 by independent particles, moved to HSE06's gap, without excitons, local fields, phonons or spin–orbit coupling", "program": "dft", "known_error": "We have no test on magnets, and in our tests on 54 other crystals with direct gaps over 1.2 eV, it missed the refractive index measured below the gap by 3% on average."}, "notes": ["HSE06 can hold up moments and open a false gap in a compound that is really a metal, as many with one d electron or a mixed valence are.", "The onsets share the error of HSE06's gap. In our tests on 44 magnetic insulators of 3d metals, HSE06 missed the measured gap, mostly an edge of absorption, by 0.7 eV on average, and was usually too wide.", "Coordinates of k are in the reciprocal axes of the conventional cell.", "The remaining notes are on the crystal's structure and ground state.", "Without a U, the gap in r²SCAN+rVV10 of a compound with moments on an open d shell can be several times too narrow.", "r²SCAN+rVV10 can choose the wrong magnetic order, or give one to a crystal that really has none."], "caution": "Some of these results are doubtful; see the notes after them.", "values": {"refractive_index_at_long_wavelengths": 2.5, "electronic_permittivity": 6.23, "refractive_index_at_589_nm": 2.72, "refractive_index_at_589_nm_by_polarisation": {"along a": 2.91, "along b": 2.65, "along c": 2.62}, "birefringence_at_long_wavelengths": 0.123, "birefringence_at_589_nm": 0.284, "abbe_number": null, "onset_of_direct_absorption_at_1_per_μm_eV": 1.98, "onset_above_band_gap_eV": 0.21, "onset_of_direct_absorption_at_10_per_μm_eV": 3.05, "direct_absorption_at_589_nm_per_μm": 4.9, "efficiency_of_an_ideal_solar_cell_0.5_μm_thick_by_direct_absorption_percent": 17.9}, "structure": {"cell": {"a": 4.115, "b": 18.418, "c": 12.987}, "sites": [["Ba", "4a", 0, 0.1229, 0], ["Ba", "4a", 0, 0.1341, 0.3788], ["Ga", "4a", 0, 0.4381, 0.2563], ["Ti", "4a", 0, 0.2104, 0.6682], ["Se", "4a", 0, 0.054, 0.6502], ["Se", "4a", 0, 0.2957, 0.0424], ["Se", "4a", 0, 0.3104, 0.3091], ["Se", "4a", 0, 0.3442, 0.6861], ["Se", "4a", 0, 0.5012, 0.4137]], "relaxed_in": "r²SCAN+rVV10", "starting_structure": "a calculated one from the Alexandria database"}, "ground_state": {"method": "r²SCAN+rVV10", "program": "dft", "energy_above_hull_meV_per_atom": 27, "magnetic_order": "antiferromagnetic", "kind_of_order_is_decided_in_this_method": false}, "notes_on_the_results": {"notes": ["Every transition is moved up by 1.05 eV, which makes the least direct gap 1.85 eV, as in HSE06. The band gap in HSE06 is 1.77 eV, and without phonons nothing is absorbed between the two.", "The transition across r²SCAN+rVV10's least direct gap, at a point near k = (0.3, 0.83, 0.33), is forbidden or nearly so: its Kane energy 2|p|²/m is under 0.01 eV. No transition at that point up to 3.0 eV higher has a mean Kane energy of 1 eV.", "Some polarisation reaches 1 per μm at 1.87 eV, and at 2.66 eV all of them do, a spread of 0.78 eV. By axis, it is first reached at 1.87 eV along a, 2.66 eV along b and 2.37 eV along c. In between, the strongest absorption falls back to 0.03 per μm, at 2.53 eV.", "Up to 9 eV, the mean ε₂, smoothed by 0.1 eV, has peaks of 0.68 at 2.1 eV and 9.0 at 7.1 eV.", "Light of 589 nm lies above the direct gap, so the index there is the real part of a complex one, which we haven't tested and which can change fast with the wavelength. The mean index rises by 0.1076 from 656 to 486 nm, for an Abbe number of 15.8, which doesn't count, since the crystal absorbs at or near those wavelengths.", "Sunlight (AM1.5G) offers 20.6 mA/cm² above the band gap of 1.77 eV, of which a film 500 nm thick on a mirror, with no reflection at its front, absorbs 13.4 by direct transitions. With only the radiative loss of a perfect absorber with that gap, a film's efficiency would be 17.9%. That is as uncertain as the absorption near the edge.", "The shift exceeds the gap that it corrects, so the strength of the absorption near the edge is uncertain. Where that absorption is strong, the index is uncertain too, even at long wavelengths. In a magnet one shift for all transitions is crude, and those within an ion's own shell, which colour many such crystals, are missing.", "The remaining notes are on the crystal's structure and ground state.", "The magnetic order is undecided, since the lowest states are too close to rank with confidence."]}, "run_times": {"this_property": ["HSE06 single point with band energies (18 atoms, 20 k-points, bands at 8 k-points, spin-polarised): 2.7 min on 16 vCPUs (AMD EPYC).", "r²SCAN+rVV10 single point with independent-particle optics (18 atoms, 80 k-points, 243 bands, k·p interpolation between the k-points, spin-polarised): 3.3 min on 16 vCPUs (AMD EPYC).", "r²SCAN+rVV10 single point with independent-particle optics (18 atoms, 80 k-points, 1 k-point for the optics, 58 empty bands, spin-polarised): 3.0 min on 16 vCPUs (AMD EPYC).", "Together these used 2.4 vCPU-hours."]}}